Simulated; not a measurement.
{"formula": "Y2Ni2Pt", "space_group": "Immm", "property": "relaxed structure and formation energy", "method": {"name": "r²SCAN", "program": "dft", "known_error": "On alloys and other crystals with few anions or none in our tests, it missed measured formation enthalpies by 0.05 eV per atom and volumes by 1.5% on average. Its competing phases and elements may have used any of our builds. Put on one zero, their energies agreed within 0.13 meV per atom in nine of ten, but about one magnetic run in fifty ended in another state."}, "notes": ["A learned potential took the relaxation's first steps, and DFT finished it. No distortion of lower symmetry was looked for, except any that an order of spins or orbitals brings, so the crystal may be unstable against one.", "The values with spin–orbit coupling rest on a further run, with no atom moved. All the others leave it out.", "The hull is built from a list of measured and predicted phases of these elements, in the same method. Most of those were relaxed by a learned potential and then loosely by DFT, which in a few left the potential's cell as it was.", "In our tests the cohesive energies of 22 transition metals missed by 0.4 eV per atom on average, and a compound carries its elements' errors in proportion.", "The states at the Fermi level are averaged over about 0.1 eV.", "The formation energy is relative to hcp Y (ferromagnetic in r²SCAN, unlike the real metal; the moments lower that metal by about 40 meV per Y atom), ferromagnetic fcc Ni and fcc Pt.", "Our list of phases has no other structure of this formula, so none was compared."], "structure": {"cell": {"a": 4.354, "b": 5.147, "c": 8.09}, "sites": [["Y", "4i", 0, 0, 0.2964], ["Ni", "4g", 0, 0.2699, 0], ["Pt", "2b", 0, 0.5, 0.5]], "relaxed_in": "r²SCAN", "before_relaxation": {"source": "a calculated one from the Alexandria database", "space_group": "Immm", "cell": {"a": 4.346, "b": 5.281, "c": 8.092}, "sites": [["Y", "4i", 0, 0, 0.2948], ["Ni", "4g", 0, 0.2754, 0], ["Pt", "2b", 0, 0.5, 0.5]]}}, "values": {"formation_energy_eV_per_atom": -0.681, "energy_above_hull_meV_per_atom": 83, "cohesive_energy_eV_per_atom": 5.33, "band_gap_eV": 0.0, "states_at_fermi_level_per_eV_per_atom": 0.93, "unenhanced_sommerfeld_coefficient_mJ_per_K2_per_mol_of_atoms": 2.2, "density_g_per_cm3": 8.98, "volume_Å3_per_atom": 18.13, "magnetic_order": "none", "formation_energy_with_spin_orbit_eV_per_atom": -0.679, "band_gap_with_spin_orbit_eV": 0.0, "states_at_fermi_level_with_spin_orbit_per_eV_per_atom": 0.82, "dimensions_of_bonding": 3, "is_polar": false, "nearest_neighbours_Å": {"Ni–Ni": 2.37, "Ni–Pt": 2.58, "Y–Ni": 2.77}, "neighbours": {"Y": "6 Ni (2 at 2.77 and 4 at 2.98 Å), 4 Pt (2 at 3.06 and 2 at 3.24 Å) and 5 Y (1 at 3.29 and 4 at 3.45 Å)", "Ni": "2 Ni at 2.37 and 2.78 Å, 2 Pt at 2.58 Å and 6 Y (2 at 2.77 and 4 at 2.98 Å)", "Pt": "4 Ni at 2.58 Å and 8 Y (4 at 3.06 and 4 at 3.24 Å) [distorted icosahedron]"}, "lowest_mixture_of_other_formulas": [{"formula": "Y15Ni32", "space_group": "F-43m", "share_of_atoms": 0.553, "formation_energy_eV_per_atom": -0.371, "structure_is_from": "the Materials Project"}, {"formula": "YPt", "space_group": "Pnma", "share_of_atoms": 0.259, "formation_energy_eV_per_atom": -1.351, "structure_is_from": "the Materials Project"}, {"formula": "Y4NiPt3", "space_group": "Pm", "share_of_atoms": 0.188, "formation_energy_eV_per_atom": -1.107, "structure_is_from": "OQMD"}], "energy_above_that_mixture_meV_per_atom": 83}, "notes_on_the_results": {"notes": ["No lower state came from starting with parallel or opposed spins."]}, "run_times": {"relaxation_and_ground_state": ["The learned potential PET-OMat, first guess at the structure, which DFT may not use (5 atoms): 17 s on 4 vCPUs (AMD EPYC).", "r²SCAN single point, 15 runs: from 8 s (5 atoms, 384 k-points, light settings) to 27 s (10 atoms, 192 k-points, spin-polarised, light settings) on 4 vCPUs (AMD EPYC), summing to 3.7 min.", "r²SCAN single point, 2 runs (10 atoms, 192 k-points, spin-polarised, light settings): 11 to 18 s each on 16 vCPUs (AMD EPYC).", "r²SCAN relaxation (5 atoms, 480 k-points, 4 steps): 16 s on 4 vCPUs (AMD EPYC).", "r²SCAN single point with band energies (5 atoms, 576 k-points, bands at 369 k-points): 20 s on 4 vCPUs (AMD EPYC).", "r²SCAN single point with density of states (5 atoms, 245 k-points, 1,960-point k-mesh for the density of states): 19 s on 4 vCPUs (AMD EPYC).", "r²SCAN+SOC single point with density of states (5 atoms, 245 k-points, 1,960-point k-mesh for the density of states): 17 s on 16 vCPUs (AMD EPYC).", "Together these used 32 vCPU-minutes."]}}